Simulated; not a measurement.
{"formula": "TiCoNiRh", "space_group": "Pmmm", "property": "electric field gradients and quadrupole couplings", "method": {"name": "r²SCAN", "program": "our DFT code", "known_error": "In our tests on 74 crystals, none a known magnet or with a U, 83 quadrupole couplings lay typically 10% from the measured ones, but small ones can be far off, and in four salts with nearly degenerate d orbitals Fe's Mössbauer splittings were mostly 1.6 to 3 times too large."}, "notes": ["The gradients are for atoms at rest. Vzz is the tensor's principal value of largest size. A coupling is the size of eQVzz/h, for the isotope's tabulated quadrupole moment Q (Stone, IAEA, INDC(NDS)-0833, 2021).", "The gradient at Ni is less sure than the known error says. In our repeats of gradients over 0.3 × 10²¹ V/m² that passed our other checks, our DFT code's and VASP's sizes differed by over a quarter at 17 of 48 sites of Ni and 12 of 44 of Ir, against 4% of all others.", "The gradients are those of the magnetic state, whose order, uneven filling of the orbitals or slight distortion can give a site a gradient or an asymmetry that the structure's symmetry forbids. Where it makes a site's atoms differ, the largest is given. An NQR line leaves out the hyperfine field of that order, which would split it.", "The remaining notes are on the crystal's structure and ground state.", "r²SCAN puts the magnetic metals Cr, Fe and Co too low in energy beside many of their compounds, so one that has been made can seem unstable, most of all where that element is among its competing phases.", "r²SCAN can give a metal moments that are too large, or that the real one lacks, and can choose the wrong order."], "caution": "Some of these results are doubtful; see the notes after them.", "values": {"sites": {"Ti": {"Vzz_1e21_V_per_m2": 0.64, "asymmetry": 0.58, "isotope": "49Ti", "quadrupole_coupling_size_MHz": 3.83, "highest_NQR_line_MHz": 0.791}, "Co": {"Vzz_1e21_V_per_m2": 2.37, "asymmetry": 0.21, "Vzz_axis": "along c", "isotope": "59Co", "quadrupole_coupling_size_MHz": 24.0, "highest_NQR_line_MHz": 5.13}, "Ni": {"Vzz_1e21_V_per_m2": -1.9, "asymmetry": 0.65, "isotope": "61Ni", "quadrupole_coupling_size_MHz": 7.44, "highest_NQR_line_MHz": 3.98}, "Rh": {"Vzz_1e21_V_per_m2": -6.31, "asymmetry": 0.27}}}, "structure": {"cell": {"a": 3.722, "b": 3.634, "c": 3.699}, "sites": [["Ti", "1a", 0, 0, 0], ["Co", "1d", 0.5, 0, 0.5], ["Ni", "1g", 0, 0.5, 0.5], ["Rh", "1f", 0.5, 0.5, 0]], "relaxed_in": "r²SCAN", "starting_structure": "a calculated one from the Alexandria database"}, "ground_state": {"method": "r²SCAN", "program": "our DFT code", "energy_above_hull_meV_per_atom": 43, "magnetic_order": "ferromagnetic"}, "notes_on_the_results": {"notes": ["By Löwdin's projections, Co's d orbitals hold 7.72 electrons, and dxy + dx²−y² − (dxz + dyz)/2 − dz² is +0.11, with z along the axis of Vzz. These counts move charge from anions to cations, so they compare only between sites with like neighbours, and to about 0.03 electron. A positive imbalance makes Vzz more positive, but uneven p orbitals, which aren't counted, often outweigh it.", "At Ti, Ni and Rh, a coarser mesh of k-points may change the gradient by up to a quarter, or by 0.04 × 10²¹ V/m² where it is small."]}, "run_times": {"this_property": ["Our DFT code, r²SCAN single point with electric field gradients, 2 runs (4 atoms, spin-polarised): 88 s (7,680 k-points) and 3.0 min (19,404 k-points) on 16 vCPUs (AMD EPYC).", "Our DFT code, r²SCAN single point (4 atoms, 4,056 k-points, spin-polarised): 55 s on 16 vCPUs (AMD EPYC).", "Together these used 87 vCPU-minutes."]}}